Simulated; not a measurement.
{"formula": "Zr2MnRu", "space_group": "Fm-3m", "property": "orbital make-up of the electronic states", "method": {"name": "r²SCAN, with Löwdin's projections of the states", "program": "our DFT code", "known_error": "In our tests on 61 crystals, our DFT code and VASP agreed within 0.05 eV on a centre and 1 point on a share nine times in ten, but another choice of orbitals often changes a share by 10 to 60% of itself, and typically moves a centre by 0.1 eV, or by 0.3 for an early metal's d and 0.7 for a metal's p."}, "notes": ["Our DFT code projects the states on free atoms' orbitals, made orthogonal by Löwdin's method, and our own script averages over energy, so counts and shares are approximate.", "A shell's centre is the mean energy of the middle 80% of its filled states, over all its element's atoms, and its marks are the means around their 10% and 90% points. Its count includes its share of the bonds, so a formally empty shell has one too.", "Energies are from the Fermi level, and states are counted down to −12 eV, or −17 for Zr 4d. A shell may have gaps between its marks, so its centre is a mean and needn't be a level. Weight in a distant band can pull a mark far out, and the centre too.", "Densities of states are of both spins, and are converged to about 5%, except beside narrow peaks and in dips. Those at the Fermi level are averaged over about 0.1 eV, so beside a steep edge they take in its tail.", "The rest of the states lies in shells that aren't named, such as most elements' outer s, or in no orbital, as between the atoms. Most metals' empty p shells aren't projected on, so their neighbours' counts and shares take in part of that weight.", "The remaining notes are on the crystal's structure and ground state.", "r²SCAN can give a metal moments that are too large, or that the real one lacks, and can choose the wrong order."], "values": {"filled_shells": {"Zr 4d": {"electrons_per_atom": 3.1, "centre_eV": -2.32, "lower_mark_eV": -4.0, "upper_mark_eV": -0.4}, "Mn 3d": {"electrons_per_atom": 5.7, "centre_eV": -2.7, "lower_mark_eV": -3.8, "upper_mark_eV": -0.6}, "Ru 4d": {"electrons_per_atom": 7.4, "centre_eV": -2.6, "lower_mark_eV": -3.8, "upper_mark_eV": -1.4}}, "states_at_the_fermi_level_per_eV_per_atom": 0.94, "mean_states_per_eV_per_atom_in_ranges_from_the_fermi_level": {"−1.5 to 0 eV": 0.76, "−0.3 to 0 eV": 1.02, "0 to 0.3 eV": 1.02, "0 to 1.5 eV": 0.92}, "shares_at_the_fermi_level_percent": {"Zr 4d": 41, "Mn 3d": 33, "Ru 4d": 11, "the rest": 15}, "states_at_the_fermi_level_per_eV_per_atom_of_its_element": {"Zr 4d": 0.78, "Mn 3d": 1.23, "Ru 4d": 0.41}}, "structure": {"cell": {"a": 6.581}, "sites": [["Zr", "8c", 0.25, 0.25, 0.25], ["Mn", "4a", 0, 0, 0], ["Ru", "4b", 0.5, 0.5, 0.5]], "relaxed_in": "r²SCAN", "starting_structure": "a calculated one from the Alexandria database"}, "ground_state": {"method": "r²SCAN", "program": "our DFT code", "energy_above_hull_meV_per_atom": 127, "magnetic_order": "ferromagnetic"}, "notes_on_the_results": {"notes": ["Within 1.5 eV of the Fermi level the density of states, per eV and atom and averaged over about 0.1 eV, is highest (1.42) at the upper end of that range. Within 1.5 eV of the Fermi level it is lowest (0.59) at −1.00 eV."]}, "run_times": {"this_property": ["Our DFT code, r²SCAN single point with density of states (4 atoms, 9×9×9 k-mesh, 17×17×17 k-mesh for the density of states, spin-polarised): 45 s on 4 vCPUs (Intel Xeon)."]}}